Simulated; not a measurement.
{"formula": "ZnMo2O7", "space_group": "P2_1", "property": "infrared spectrum", "method": {"name": "r²SCAN, from the harmonic vibrations at Γ and the Born charges", "program": "dft", "known_error": "In our tests of r²SCAN on 200 measured infrared and Raman lines of 41 crystals, half of the frequencies were within 1.6% and nine in ten within 7%, soft ones worst, but no intensity was compared with a measurement."}, "notes": ["By symmetry, the optical modes are 29A + 28B, seen in both Raman and infrared spectra.", "Only a few kinds of bond are examined in naming a mode's motion, so it may also stretch others.", "The lines are at their harmonic, transverse frequencies. Stability away from Γ wasn't calculated. Intensities are areas, averaged over directions and for a mole of the formula as it's written. A relative one has the largest as 100. Brackets give the direction of the field that is absorbed. Only the main shares of the kinetic energy are given.", "The remaining notes are on the crystal's structure and ground state.", "In a wide-gap oxide of Ti, V, Nb, Ta, Mo or W, the gap in r²SCAN is typically 0 to 15% below the measured edge of absorption, by our tests."], "caution": "Some of these results are doubtful; see the notes after them.", "values": {"infrared_active_lines": 57, "strongest_line_cm-1": 795, "its_intensity_km_per_mol": 2926, "total_intensity_km_per_mol": 8470, "highest_polar_longitudinal_frequency_cm-1": 996, "lines": [{"frequency_cm-1": 21, "symmetry": "A (∥ b)", "relative_intensity": 0, "raman_active": true, "kinetic_energy": "O 40%, Mo 39%, Zn 21%"}, {"frequency_cm-1": 50, "symmetry": "A (∥ b)", "relative_intensity": 0, "raman_active": true, "kinetic_energy": "Mo 46%, O 31%, Zn 23%", "motion": "shifts Mo₂O₇ groups"}, {"frequency_cm-1": 62, "symmetry": "B (⊥ b)", "relative_intensity": 0, "raman_active": true, "kinetic_energy": "O 50%, Mo 38%", "motion": "turns Mo₂O₇ groups"}, {"frequency_cm-1": 76, "symmetry": "A (∥ b)", "relative_intensity": 1, "raman_active": true, "kinetic_energy": "O 48%, Mo 40%"}, {"frequency_cm-1": 91, "symmetry": "A (∥ b)", "relative_intensity": 0, "raman_active": true, "kinetic_energy": "Mo 57%, O 39%", "motion": "turns Mo₂O₇ groups"}, {"frequency_cm-1": 92, "symmetry": "B (⊥ b)", "relative_intensity": 0, "raman_active": true, "kinetic_energy": "O 62%, Mo 36%"}, {"frequency_cm-1": 103, "symmetry": "B (⊥ b)", "relative_intensity": 0, "raman_active": true, "kinetic_energy": "O 58%, Mo 41%", "motion": "turns Mo₂O₇ groups"}, {"frequency_cm-1": 106, "symmetry": "A (∥ b)", "relative_intensity": 0, "raman_active": true, "kinetic_energy": "O 72%, Mo 19%", "motion": "bends Mo₂O₇ groups"}, {"frequency_cm-1": 113, "symmetry": "B (⊥ b)", "relative_intensity": 0, "raman_active": true, "kinetic_energy": "O 73%, Zn 20%", "motion": "bends Mo₂O₇ groups"}, {"frequency_cm-1": 127, "symmetry": "B (⊥ b)", "relative_intensity": 0, "raman_active": true, "kinetic_energy": "O 69%, Mo 18%"}, {"frequency_cm-1": 143, "symmetry": "A (∥ b)", "relative_intensity": 0, "raman_active": true, "kinetic_energy": "O 80%", "motion": "bends Mo₂O₇ groups"}, {"frequency_cm-1": 146, "symmetry": "B (⊥ b)", "relative_intensity": 0, "raman_active": true, "kinetic_energy": "O 54%, Mo 30%, Zn 16%"}, {"frequency_cm-1": 159, "symmetry": "A (∥ b)", "relative_intensity": 0, "raman_active": true, "kinetic_energy": "O 70%, Zn 16%"}, {"frequency_cm-1": 164, "symmetry": "B (⊥ b)", "relative_intensity": 4, "raman_active": true, "kinetic_energy": "O 54%, Zn 37%"}, {"frequency_cm-1": 171, "symmetry": "B (⊥ b)", "relative_intensity": 0, "raman_active": true, "kinetic_energy": "Zn 48%, O 38%"}, {"frequency_cm-1": 174, "symmetry": "A (∥ b)", "relative_intensity": 0, "raman_active": true, "kinetic_energy": "O 60%, Zn 21%, Mo 19%"}, {"frequency_cm-1": 183, "symmetry": "A (∥ b)", "relative_intensity": 0, "raman_active": true, "kinetic_energy": "Zn 47%, O 46%"}, {"frequency_cm-1": 207, "symmetry": "A (∥ b)", "relative_intensity": 0, "raman_active": true, "kinetic_energy": "O 47%, Zn 34%, Mo 18%"}, {"frequency_cm-1": 207, "symmetry": "B (⊥ b)", "relative_intensity": 3, "raman_active": true, "kinetic_energy": "O 48%, Zn 34%, Mo 18%"}, {"frequency_cm-1": 217, "symmetry": "A (∥ b)", "relative_intensity": 2, "raman_active": true, "kinetic_energy": "O 68%, Zn 23%"}, {"frequency_cm-1": 223, "symmetry": "A (∥ b)", "relative_intensity": 0, "raman_active": true, "kinetic_energy": "O 66%, Zn 24%", "motion": "bends Mo₂O₇ groups"}, {"frequency_cm-1": 225, "symmetry": "B (⊥ b)", "relative_intensity": 3, "raman_active": true, "kinetic_energy": "O 57%, Zn 26%, Mo 18%", "motion": "bends Mo₂O₇ groups"}, {"frequency_cm-1": 248, "symmetry": "B (⊥ b)", "relative_intensity": 2, "raman_active": true, "kinetic_energy": "O 68%, Zn 23%", "motion": "bends Mo₂O₇ groups"}, {"frequency_cm-1": 253, "symmetry": "A (∥ b)", "relative_intensity": 0, "raman_active": true, "kinetic_energy": "O 65%, Mo 23%", "motion": "bends Mo₂O₇ groups"}, {"frequency_cm-1": 259, "symmetry": "B (⊥ b)", "relative_intensity": 0, "raman_active": true, "kinetic_energy": "O 77%, Mo 21%", "motion": "bends Mo₂O₇ groups"}, {"frequency_cm-1": 280, "symmetry": "A (∥ b)", "relative_intensity": 0, "raman_active": true, "kinetic_energy": "O 77%, Mo 20%", "motion": "bends Mo₂O₇ groups"}, {"frequency_cm-1": 286, "symmetry": "B (⊥ b)", "relative_intensity": 0, "raman_active": true, "kinetic_energy": "O 83%", "motion": "bends Mo₂O₇ groups"}, {"frequency_cm-1": 288, "symmetry": "A (∥ b)", "relative_intensity": 0, "raman_active": true, "kinetic_energy": "O 91%", "motion": "bends Mo₂O₇ groups"}, {"frequency_cm-1": 311, "symmetry": "B (⊥ b)", "relative_intensity": 1, "raman_active": true, "kinetic_energy": "O 74%, Mo 24%", "motion": "bends Mo₂O₇ groups"}, {"frequency_cm-1": 321, "symmetry": "B (⊥ b)", "relative_intensity": 0, "raman_active": true, "kinetic_energy": "O 91%", "motion": "bends Mo₂O₇ groups"}, {"frequency_cm-1": 324, "symmetry": "A (∥ b)", "relative_intensity": 0, "raman_active": true, "kinetic_energy": "O 82%, Mo 15%", "motion": "bends Mo₂O₇ groups"}, {"frequency_cm-1": 330, "symmetry": "B (⊥ b)", "relative_intensity": 0, "raman_active": true, "kinetic_energy": "O 89%", "motion": "bends Mo₂O₇ groups"}, {"frequency_cm-1": 335, "symmetry": "A (∥ b)", "relative_intensity": 0, "raman_active": true, "kinetic_energy": "O 82%, Mo 16%", "motion": "bends Mo₂O₇ groups"}, {"frequency_cm-1": 343, "symmetry": "B (⊥ b)", "relative_intensity": 4, "raman_active": true, "kinetic_energy": "O 77%, Mo 19%", "motion": "bends Mo₂O₇ groups"}, {"frequency_cm-1": 344, "symmetry": "A (∥ b)", "relative_intensity": 1, "raman_active": true, "kinetic_energy": "O 85%", "motion": "bends Mo₂O₇ groups"}, {"frequency_cm-1": 368, "symmetry": "B (⊥ b)", "relative_intensity": 4, "raman_active": true, "kinetic_energy": "O 76%, Mo 17%", "motion": "bends Mo₂O₇ groups"}, {"frequency_cm-1": 370, "symmetry": "A (∥ b)", "relative_intensity": 1, "raman_active": true, "kinetic_energy": "O 85%", "motion": "bends Mo₂O₇ groups"}, {"frequency_cm-1": 381, "symmetry": "A (∥ b)", "relative_intensity": 1, "raman_active": true, "kinetic_energy": "O 89%", "motion": "bends Mo₂O₇ groups"}, {"frequency_cm-1": 391, "symmetry": "B (⊥ b)", "relative_intensity": 1, "raman_active": true, "kinetic_energy": "O 89%", "motion": "bends Mo₂O₇ groups"}, {"frequency_cm-1": 400, "symmetry": "B (⊥ b)", "relative_intensity": 0, "raman_active": true, "kinetic_energy": "O 85%", "motion": "bends Mo₂O₇ groups"}, {"frequency_cm-1": 409, "symmetry": "A (∥ b)", "relative_intensity": 0, "raman_active": true, "kinetic_energy": "O 90%", "motion": "bends Mo₂O₇ groups"}, {"frequency_cm-1": 427, "symmetry": "A (∥ b)", "relative_intensity": 0, "raman_active": true, "kinetic_energy": "O 56%, Mo 43%"}, {"frequency_cm-1": 428, "symmetry": "B (⊥ b)", "relative_intensity": 2, "raman_active": true, "kinetic_energy": "O 65%, Mo 33%", "motion": "bends Mo₂O₇ groups"}, {"frequency_cm-1": 780, "symmetry": "A (∥ b)", "relative_intensity": 26, "raman_active": true, "kinetic_energy": "O 85%", "motion": "stretches Mo–O antisymmetrically"}, {"frequency_cm-1": 795, "symmetry": "B (⊥ b)", "relative_intensity": 100, "raman_active": true, "kinetic_energy": "O 86%", "motion": "stretches Mo–O antisymmetrically"}, {"frequency_cm-1": 813, "symmetry": "A (∥ b)", "relative_intensity": 1, "raman_active": true, "kinetic_energy": "O 81%, Mo 19%", "motion": "stretches Mo–O antisymmetrically"}, {"frequency_cm-1": 819, "symmetry": "B (⊥ b)", "relative_intensity": 8, "raman_active": true, "kinetic_energy": "O 79%, Mo 21%", "motion": "stretches Mo–O antisymmetrically"}, {"frequency_cm-1": 852, "symmetry": "A (∥ b)", "relative_intensity": 42, "raman_active": true, "kinetic_energy": "O 82%, Mo 18%", "motion": "stretches Mo–O antisymmetrically"}, {"frequency_cm-1": 864, "symmetry": "B (⊥ b)", "relative_intensity": 65, "raman_active": true, "kinetic_energy": "O 81%, Mo 19%", "motion": "stretches Mo–O antisymmetrically"}, {"frequency_cm-1": 865, "symmetry": "A (∥ b)", "relative_intensity": 3, "raman_active": true, "kinetic_energy": "O 81%, Mo 19%", "motion": "stretches Mo–O antisymmetrically"}, {"frequency_cm-1": 889, "symmetry": "A (∥ b)", "relative_intensity": 2, "raman_active": true, "kinetic_energy": "O 82%, Mo 18%", "motion": "stretches Mo–O antisymmetrically"}, {"frequency_cm-1": 904, "symmetry": "B (⊥ b)", "relative_intensity": 0, "raman_active": true, "kinetic_energy": "O 82%, Mo 18%", "motion": "stretches Mo–O antisymmetrically"}, {"frequency_cm-1": 948, "symmetry": "B (⊥ b)", "relative_intensity": 0, "raman_active": true, "kinetic_energy": "O 87%", "motion": "stretches Mo–O antisymmetrically"}, {"frequency_cm-1": 975, "symmetry": "B (⊥ b)", "relative_intensity": 0, "raman_active": true, "kinetic_energy": "O 97%", "motion": "stretches Mo–O"}, {"frequency_cm-1": 977, "symmetry": "A (∥ b)", "relative_intensity": 0, "raman_active": true, "kinetic_energy": "O 94%", "motion": "stretches Mo–O symmetrically"}, {"frequency_cm-1": 987, "symmetry": "B (⊥ b)", "relative_intensity": 0, "raman_active": true, "kinetic_energy": "O 92%", "motion": "stretches Mo–O"}, {"frequency_cm-1": 988, "symmetry": "A (∥ b)", "relative_intensity": 1, "raman_active": true, "kinetic_energy": "O 97%", "motion": "stretches Mo–O"}]}, "structure": {"cell": {"a": 5.303, "b": 8.843, "c": 7.757, "beta": 84.76}, "sites": [["Zn", "2a", 0.148, 0, 0.3988], ["Mo", "2a", 0.3249, 0.4749, 0.8893], ["Mo", "2a", 0.3853, 0.6155, 0.3385], ["O", "2a", 0.0248, 0.5058, 0.8195], ["O", "2a", 0.1965, 0.4894, 0.4658], ["O", "2a", 0.2543, 0.7882, 0.409], ["O", "2a", 0.3099, 0.0889, 0.5983], ["O", "2a", 0.4023, 0.2853, 0.8654], ["O", "2a", 0.3266, 0.5333, 0.1191], ["O", "2a", 0.4558, 0.0772, 0.244]], "relaxed_in": "r²SCAN", "starting_structure": "a calculated one from the Alexandria database"}, "ground_state": {"method": "r²SCAN", "program": "dft", "energy_above_hull_meV_per_atom": 52, "magnetic_order": "none"}, "notes_on_the_results": {"notes": ["The Born charges, as means over directions and each element's atoms, are 2.75 for Zn, 4.53 for Mo and −1.69 for O. A line's dipole needn't follow from the mean Born charges, since their principal values run from 1.92 to 3.35 for Zn, from 3.34 to 5.51 for Mo and from −6.30 to −0.41 for O.", "The lowest vibration at Γ, at 21 cm⁻¹, is too near zero to tell whether the crystal would distort.", "The remaining notes are on the crystal's structure and ground state.", "The crystal's relaxation moved far from the starting structure."]}, "run_times": {"this_property": ["r²SCAN DFPT Γ-point phonons, permittivity and Born charges with their ground state (20 atoms, 36 k-points, further k-points of its own for the field's response): 78 s on 16 vCPUs (AMD EPYC)."]}}